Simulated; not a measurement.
{"formula": "Pd5AuIn2", "space_group": "Pbam", "property": "plasma frequency and Fermi velocity", "method": {"name": "r²SCAN", "program": "The DFT code and BoltzTraP2 26.3.1", "known_error": "In our tests on 28 metals, its plasma frequencies missed the measured ones by 13% in the median and were mostly too high, most of all in the magnets Fe and FeSn, at 1.7 and 2.6 times the measured."}, "notes": ["BoltzTraP2 interpolated the bands from 2445 irreducible k-points. The sums over the Fermi surface are at 300 K, without spin–orbit coupling. The plasma frequency is Drude's, unscreened. All electrons are taken to have one mean free path λ, which isn't calculated. Correlations that make electrons heavier are left out."], "structure": {"cell": {"a": 5.651, "b": 11.284, "c": 4.098}, "sites": [["Pd", "2a", 0, 0, 0], ["Pd", "4g", 0.0286, 0.2516, 0], ["Pd", "4h", 0.2323, 0.6221, 0.5], ["Au", "2c", 0, 0.5, 0], ["In", "4h", 0.223, 0.8688, 0.5]], "relaxed_in": "r²SCAN", "starting_structure": "a calculated one from the Alexandria database"}, "values": {"plasma_frequency_eV": 4.51, "rms_fermi_velocity_1e5_m_per_s": 6.35, "resistivity_times_mean_free_path_1e-16_ohm_m2": 16.5, "lowest_plasma_frequency_eV": 4.16, "highest_plasma_frequency_eV": 4.86, "resistivity_times_mean_free_path_along_best_axis_1e-16_ohm_m2": 15.2, "resistivity_times_mean_free_path_along_worst_axis_1e-16_ohm_m2": 18.4}, "ground_state": {"method": "r²SCAN", "program": "dft", "energy_above_hull_meV_per_atom": 6, "magnetic_order": "none"}, "notes_on_the_results": {"notes": ["The plasma frequency is 4.86 eV along b, 4.48 along a and 4.16 along c, with a root mean square of 4.51. On their own k-mesh, these sums have 0.31 states per eV and atom at the Fermi level.", "The resistivity times λ is 15.2 × 10⁻¹⁶ Ω m² along b, 16.4 along a and 18.4 along c, with a harmonic mean of 16.5."]}, "run_times": {"this_property": ["r²SCAN single point with band energies, 13 runs (16 atoms, 180 k-points): from 18 s (bands at 360 k-points) to 69 s (bands at 320 k-points) on 16 vCPUs, summing to 6.7 min.", "BoltzTraP2, band interpolation and Boltzmann transport, 5 runs (16 atoms, 10 bands): from 6 s (64 irreducible k-points) to 36 s (2,445 irreducible k-points) on 4 vCPUs (AMD EPYC), summing to 71 s.", "Together these used 1.9 vCPU-hours."]}}